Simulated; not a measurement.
{"formula": "KGeI2Cl", "space_group": "P2_1/m", "property": "orbital make-up of the electronic states", "method": {"name": "r²SCAN+rVV10, with Löwdin's projections of the states", "program": "our DFT code", "known_error": "In our tests on 61 crystals, our DFT code and VASP agreed within 0.05 eV on a centre and 1 point on a share nine times in ten, but another choice of orbitals often changes a share by 10 to 60% of itself, and typically moves a centre by 0.1 eV, or by 0.3 for an early metal's d and 0.7 for a metal's p."}, "notes": ["Our DFT code projects the states on free atoms' orbitals, made orthogonal by Löwdin's method, and our own script averages over energy, so counts and shares are approximate.", "A shell's centre is the mean energy of the middle 80% of its filled states, over all its element's atoms, and its marks are the means around their 10% and 90% points. Its count includes its share of the bonds, so a formally empty shell has one too.", "Energies are from the valence-band top, and states are counted down to −17 eV. A shell may have gaps between its marks, so its centre is a mean and needn't be a level. Weight in a distant band can pull a mark far out, and the centre too.", "The shares of the highest filled and the lowest empty state are means over any states that are degenerate with them. Those within 0.3 eV can differ, since a flatter band nearby can outweigh that state.", "The rest of the states lies in shells that aren't named, such as most elements' outer s, or in no orbital, as between the atoms. Most metals' empty p shells aren't projected on, so their neighbours' counts and shares take in part of that weight.", "These states are calculated without spin–orbit coupling, which would split I 5p.", "The remaining notes are on the crystal's structure and ground state.", "The gap of a halide in r²SCAN+rVV10 is typically 25 to 35% too narrow, by our tests."], "structure": {"cell": {"a": 5.657, "b": 8.443, "c": 8.347, "beta": 108.89}, "sites": [["K", "2e", 0.1826, 0.25, 0.3433], ["Ge", "2e", 0.5026, 0.25, 0.9535], ["I", "4f", 0.3472, 0.4974, 0.7128], ["Cl", "2e", 0.9087, 0.25, 0.9544]], "relaxed_in": "r²SCAN+rVV10", "starting_structure": "a calculated one, made by putting other elements into a structure from the Materials Project or the Crystallography Open Database and relaxing it with the learned potential PET-OMat"}, "values": {"filled_shells": {"K 3p": {"electrons_per_atom": 6.0, "centre_eV": -13.14, "lower_mark_eV": -13.2, "upper_mark_eV": -13.1}, "Ge 4s": {"electrons_per_atom": 1.9, "centre_eV": -6.14, "lower_mark_eV": -10.2, "upper_mark_eV": -0.4}, "Ge 4p": {"electrons_per_atom": 1.8, "centre_eV": null, "lower_mark_eV": null, "upper_mark_eV": -1.2}, "I 5p": {"electrons_per_atom": 5.4, "centre_eV": -1.66, "lower_mark_eV": -3.3, "upper_mark_eV": -0.7}, "Cl 3p": {"electrons_per_atom": 5.4, "centre_eV": -2.72, "lower_mark_eV": -4.8, "upper_mark_eV": -1.4}}, "shares_within_0.3_eV_of_the_valence_band_top_percent": {"I 5p": 67, "Ge 4s": 19, "Ge 4p": 6, "Cl 3p": 6, "the rest": 2}, "shares_within_0.3_eV_of_the_conduction_band_bottom_percent": {"Ge 4p": 59, "I 5p": 16, "Cl 3p": 3, "Ge 4s": 1, "the rest": 20}, "shares_of_the_highest_filled_state_percent": {"I 5p": 63, "Ge 4s": 20, "Cl 3p": 8, "Ge 4p": 7, "the rest": 1}, "shares_of_the_lowest_empty_state_percent": {"Ge 4p": 65, "I 5p": 14, "Cl 3p": 4, "Ge 4s": 2, "the rest": 15}}, "ground_state": {"method": "r²SCAN+rVV10", "program": "our DFT code", "energy_above_hull_meV_per_atom": 51, "magnetic_order": "none"}, "notes_on_the_results": {"notes": ["Part of Ge 4p lies far down, among the s bands, which pull its lower mark down to −12.6 eV, and can pull its centre too, which comes out at −3.82 eV, so neither is given as a value.", "The highest energy at which K 3p holds most of the states is −13.04 eV, and the next band begins 0.75 eV above that."]}, "run_times": {"this_property": ["Our DFT code, r²SCAN+rVV10 single point with density of states (10 atoms, 60 k-points, 539-point k-mesh for the density of states): 39 s on 16 vCPUs (Intel Xeon)."]}}